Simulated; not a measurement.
{"formula": "K4ZnAs2", "space_group": "R-3m", "property": "Bader charges", "method": {"name": "r²SCAN+rVV10, with Bader's analysis of the density", "program": "our DFT code", "known_error": "In our tests on over 100 crystals, our DFT code's and VASP's mean charges of an element differed by 0.01 e in the median, and by about 0.3 e at most, in perchlorates, where our DFT code's match a calculation with all the electrons."}, "notes": ["A Bader charge is not an oxidation state: in a salt it's usually smaller, and in an alloy it also counts how the atoms share the space.", "Our own script averages the atoms' charges, and gives any maximum of the density on a bond between two like atoms of a non-metal or metalloid to those atoms.", "The remaining notes are on the crystal's structure and ground state.", "The gap in r²SCAN+rVV10 is typically 20 to 30% too narrow, by our tests."], "structure": {"cell": {"a": 5.69, "c": 26.706}, "sites": [["K", "6c", 0, 0, 0.2085], ["K", "6c", 0, 0, 0.3829], ["Zn", "3a", 0, 0, 0], ["As", "6c", 0, 0, 0.0854]], "relaxed_in": "r²SCAN+rVV10", "starting_structure": "a measured one from the Crystallography Open Database"}, "values": {"mean_charges_e": {"K": 0.75, "Zn": 0.01, "As": -1.51}, "mean_basin_volumes_Å3": {"K": 26.0, "Zn": 29.6, "As": 55.0}}, "ground_state": {"method": "r²SCAN+rVV10", "program": "our DFT code", "energy_above_hull_meV_per_atom": 0, "magnetic_order": "none"}, "notes_on_the_results": {"notes": ["The basins leave out 2% of the cell, where the density is under 0.001 electrons per bohr³."]}, "run_times": {"this_property": ["Our DFT code, r²SCAN+rVV10 single point with Bader charges (7 atoms, 196 k-points): 16 s on 4 vCPUs (AMD EPYC)."]}}